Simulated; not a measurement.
{"formula": "AuIrTe2", "space_group": "R-3m", "property": "effective masses", "method": {"name": "r²SCAN+rVV10 without spin–orbit coupling or phonons, as the bare bands' conductivity masses, averaged over each edge's carriers at 300 K", "program": "The DFT code and BoltzTraP2 26.3.1", "known_error": "In our tests against HSE06 with spin–orbit coupling, r²SCAN's mean masses were 8% off for the electrons of 12 semiconductors and 13% off for the holes of nine, which were mostly too light."}, "notes": ["A carrier's mass is the harmonic mean over directions.", "The distance to the next band is the least at one k-point, among the states within 0.1 eV of the edge.", "Spin–orbit coupling on its heavy atoms can change the masses markedly.", "Spin–orbit coupling splits a degenerate valence top, and can make the holes' density-of-states mass lighter.", "Coordinates of k are in the reciprocal axes of the conventional cell.", "The remaining notes are on the crystal's structure and ground state.", "Without spin–orbit coupling, a narrow gap in r²SCAN+rVV10 of a compound of Sb, Te, Hg or Tl can be too wide as well as too narrow.", "With spin–orbit coupling a gap in r²SCAN+rVV10 is usually too narrow, so it needn't be nearer the real one than the gap without."], "values": {"electron_mass_mₑ": 0.29, "electron_masses_by_direction_mₑ": {"in the ab plane": 0.35, "along c": 0.22}, "electron_density_of_states_mass_mₑ": 0.98, "effective_density_of_conduction_states_at_300_K_per_cm3": 2.4e+19, "conduction_bottom_at": "near k = (0, 0.34, 0.82)", "distance_to_the_next_conduction_band_eV": 2.27, "hole_mass_mₑ": 0.86, "hole_masses_by_direction_mₑ": {"in the ab plane": 1.1, "along c": 0.58}, "hole_density_of_states_mass_mₑ": 2.3, "effective_density_of_valence_states_at_300_K_per_cm3": 8.7e+19, "valence_top_at": "zone-boundary point k = (0, 0, 1.5)", "distance_to_the_next_valence_band_eV": 0.0}, "structure": {"cell": {"a": 3.989, "c": 23.327}, "sites": [["Au", "3a", 0, 0, 0], ["Ir", "3b", 0, 0, 0.5], ["Te", "6c", 0, 0, 0.1105]], "relaxed_in": "r²SCAN+rVV10", "starting_structure": "a calculated one from the Alexandria database"}, "ground_state": {"method": "r²SCAN+rVV10", "program": "dft", "energy_above_hull_meV_per_atom": 124, "magnetic_order": "none"}, "notes_on_the_results": {"notes": ["Two bands meet at the valence top, to within 5 meV.", "The remaining notes are on the crystal's structure and ground state.", "Spin–orbit coupling takes the ground state's density of states at the Fermi level from 0.00 to 0.02 per eV per atom."]}, "run_times": {"this_property": ["r²SCAN+rVV10 single point with band energies, 7 runs (4 atoms, 256 k-points): from 6 s (bands at 1 k-point) to 14 s (bands at 320 k-points) on 4 vCPUs (AMD EPYC), summing to 72 s.", "BoltzTraP2, band interpolation and Boltzmann transport (4 atoms, 3 bands, 747 irreducible k-points): 36 s on 4 vCPUs (Intel Xeon).", "Together these used 7.2 vCPU-minutes."]}}